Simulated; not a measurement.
{"formula": "Ti(SeO3)2", "space_group": "P2_1/c", "property": "point defect", "of": {"defect": "interstitial Li"}, "method": {"name": "HSE06 supercell at one k-point, with the atoms held where r²SCAN left them after a search in PBEsol, and corrected for its size", "program": "VASP 6.6.1, with our DFT code for the band gap and the permittivities, and pydefect 0.10.1 for the correction", "known_error": "This sort of defect wasn't checked systematically, but donors' levels deeper than 0.1 eV were 0.3 eV from measured ones on average, and anion vacancies' 0.5 eV."}, "notes": ["Charges from +1 to −1 were calculated, in a supercell of 54 atoms whose images lie 9.6 Å apart. There, at one mean-value k-point, away from Γ, VASP relaxed five defect structures with PBEsol, and then, with r²SCAN, the best at each charge that the defect held. A relaxation stops, often at its first step in the second functional, once it is predicted to gain under 4 meV more in the first or 8 meV in the second, and that gain is counted. One that runs out of steps may have up to 50 meV left. The size correction (after Kumagai and Oba) uses a static permittivity of 20 to 33 by axis.", "Only its likeliest places were calculated, so a lower one may have been missed. Only the nearest neighbours are listed, so longer bonds may be left out.", "In such a compound of Ti, HSE06's gap may be too wide as well as too narrow, and the levels' depths err with it.", "The remaining notes are on the crystal's structure and ground state.", "The gap in r²SCAN is typically 20 to 30% too narrow, by our tests."], "values": {"host_band_gap_eV": 4.03, "stable_charges": [1, 0], "further_charges_may_be_stable": true, "transition_levels": [{"charges": "+1/0", "above_valence_band_eV": 3.42, "below_conduction_band_eV": 0.61}]}, "structure": {"cell": {"a": 4.772, "b": 8.333, "c": 6.846, "beta": 110.92}, "sites": [["Ti", "2a", 0, 0, 0], ["Se", "4e", 0.3655, 0.1419, 0.6786], ["O", "4e", 0.1003, 0.053, 0.7526], ["O", "4e", 0.26, 0.1615, 0.1715], ["O", "4e", 0.3342, 0.6538, 0.5931]], "relaxed_in": "r²SCAN", "starting_structure": "a measured one from the Crystallography Open Database"}, "ground_state": {"method": "r²SCAN", "program": "our DFT code", "energy_above_hull_meV_per_atom": 0, "magnetic_order": "none"}, "notes_on_the_results": {"notes": ["VASP then ran HSE06 on two of the defect's structures and on the perfect cell, with the atoms held. Those are the states that were stable in r²SCAN or might become so, and the hybrid hasn't tested any other charge. The valence-band top is the perfect cell's highest level, moved by r²SCAN's step from its k-point to the true top, and the gap of 4.0 eV is HSE06's by our DFT code.", "As the Fermi level rises through the gap, the defect's charge goes from +1 to 0. (+1/0) lies 3.42 eV above the valence-band top and 0.61 eV below the conduction-band bottom. No negative state was found to be stable in the gap (but no starting structure put a second electron into the first one's distortion).", "Counting from the valence-band top, the study from r²SCAN's energies, in the same gap, has (+1/0) at 3.40 eV. That study's energy at a charge of 0 isn't plain r²SCAN's, whose self-interaction tends to spread a carrier. The trapped electron's energy is taken from its orbital, as calculated in the same structure without that carrier.", "At a charge of +1, it has 5 O at 2.00 to 2.24 Å. At a charge of 0, with one unpaired electron and 91% of the atoms' spin on one Ti, it has 5 O at 2.00 to 2.22 Å.", "With self-interaction taken out, the study in r²SCAN traps an electron 0.63 eV from the conduction-band bottom, at a charge of 0. Methods can differ by half an eV or more on such a carrier, even on one structure."]}, "run_times": {"this_property": ["Our DFT code, r²SCAN single point (18 atoms, 40 k-points): 12 s on 4 vCPUs (AMD EPYC).", "Our DFT code, HSE06 single point with band energies (18 atoms, 40 k-points, bands at 5 k-points): 81 s on 16 vCPUs (AMD EPYC).", "Our DFT code, r²SCAN single point with band energies (18 atoms, 90 k-points, bands at 4 k-points): 23 s on 4 vCPUs (Intel Xeon).", "Our DFT code, r²SCAN DFPT Γ-point phonons, permittivity and Born charges with their ground state (18 atoms, 60 k-points, further k-points of its own for the field's response): 32 s on 16 vCPUs (AMD EPYC).", "pydefect, finite-size charge corrections, 13 runs: 2 to 3 s each on 4 vCPUs, summing to 29 s.", "Its runs, timed or not, include those on the perfect crystal, and the semilocal search for the defect's structures."]}}